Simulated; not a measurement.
{"formula": "UO2Br2·3H2O", "space_group": "P2_1/c", "property": "Bader charges", "method": {"name": "r²SCAN+rVV10, with Bader's analysis of the density", "program": "our DFT code", "known_error": "In our tests on over 100 crystals, our DFT code's and VASP's mean charges of an element differed by 0.01 e in the median, and by about 0.3 e at most, in perchlorates, where our DFT code's match a calculation with all the electrons."}, "notes": ["Sites are numbered by element in the order of the structure's list, and are given only where an element's atoms differ by 0.05 e or more.", "A Bader charge is not an oxidation state: in a salt it's usually smaller, and in an alloy it also counts how the atoms share the space.", "Our own script averages the atoms' charges, and gives any maximum of the density on a bond between two like atoms of a non-metal or metalloid to those atoms.", "The values leave out spin–orbit coupling.", "The remaining notes are on the crystal's structure and ground state.", "Where empty 5f levels set the gap, that in r²SCAN+rVV10 can be far narrower than a hybrid functional's, and we haven't tested it against measurement.", "With spin–orbit coupling a gap in r²SCAN+rVV10 is usually too narrow, so it needn't be nearer the real one than the gap without."], "structure": {"cell": {"a": 9.506, "b": 6.407, "c": 12.786, "beta": 91.19}, "sites": [["U", "4e", 0.244, 0.087, 0.4197], ["O", "4e", 0.0912, 0.2355, 0.4421], ["O", "4e", 0.1423, 0.7635, 0.9166], ["O", "4e", 0.2038, 0.5589, 0.0949], ["O", "4e", 0.3626, 0.2173, 0.0535], ["O", "4e", 0.4005, 0.5599, 0.9038], ["H", "4e", 0.0466, 0.7001, 0.3948], ["H", "4e", 0.2039, 0.6343, 0.383], ["H", "4e", 0.1642, 0.6964, 0.1072], ["H", "4e", 0.2523, 0.516, 0.1596], ["H", "4e", 0.3126, 0.1403, 0.1077], ["H", "4e", 0.4535, 0.2365, 0.5822], ["Br", "4e", 0.1369, 0.0185, 0.2071], ["Br", "4e", 0.3731, 0.0703, 0.8102]], "relaxed_in": "r²SCAN+rVV10", "starting_structure": "a calculated one from the Materials Project"}, "values": {"mean_charges_e": {"U": 3.0, "O": -1.1, "H": 0.63, "Br": -0.62}, "charges_of_unlike_sites_e": {"O1": -0.9, "O2": -1.22, "O3": -1.23, "O4": -1.24, "O5": -0.93}, "mean_basin_volumes_Å3": {"U": 15.5, "O": 17.2, "H": 2.1, "Br": 38.5}}, "ground_state": {"method": "r²SCAN+rVV10", "program": "our DFT code", "energy_above_hull_meV_per_atom": 0, "magnetic_order": "none"}, "run_times": {"this_property": ["Our DFT code, r²SCAN+rVV10 single point with Bader charges (56 atoms, 48 k-points): 27 s on 16 vCPUs (AMD EPYC)."]}}